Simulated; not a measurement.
{"formula": "Zn3P2S8", "space_group": "P-4n2", "property": "point defect", "of": {"defect": "F on S's site", "site": ["S", "8i", 0.0312, 0.237, 0.3749]}, "method": {"name": "r²SCAN supercell at one k-point, searched from several starting structures in PBEsol, corrected for its size, and set against HSE06's band edges", "program": "VASP 6.6.1, with our DFT code for the band edges and the permittivity, and pydefect 0.10.1 for the correction"}, "notes": ["The remaining notes are on the crystal's structure and ground state.", "The gap in r²SCAN is typically 20 to 30% too narrow, by our tests."], "caution": "Some of these results are doubtful; see the notes after them.", "values": {"host_band_gap_eV": 3.46, "stable_charges": [1, -1], "transition_levels": [{"charges": "+1/-1", "above_valence_band_eV": 1.89, "below_conduction_band_eV": 1.57}], "formation_energy_with_fermi_level_at_valence_band_top_eV": {"+1": -0.26, "0": 2.02, "-1": 3.52}, "formation_energy_with_fermi_level_in_mid_gap_eV": 1.47, "growth_for_these_energies": {"favours_the_defect": "most", "chemical_potentials_from_elements_at_0_K_eV": {"F": -3.32, "S": -0.14}, "in_equilibrium_with": ["solid ZnS from the Materials Project", "solid Zn₄(P₂S₆)₃ from the Materials Project", "solid PSF₃ (structure by analogy)"]}, "capture_of_a_carrier": {"charge_before": 0, "captures": "electron", "zero_phonon_line_eV": 1.96, "relaxation_energy_eV": 1.33, "mean_phonon_energy_meV": 36, "huang_rhys_factor": 36.7, "classical_barrier_to_nonradiative_capture_eV": 0.07, "emission_peak_if_radiative_eV": null, "emission_width_at_300_K_eV": null}}, "structure": {"cell": {"a": 7.833, "c": 9.096}, "sites": [["Zn", "2a", 0, 0, 0], ["Zn", "4h", 0, 0.5, 0.0154], ["P", "4f", 0.2423, 0.2577, 0.25], ["S", "8i", 0.0235, 0.7485, 0.8622], ["S", "8i", 0.0312, 0.237, 0.3749]], "relaxed_in": "r²SCAN", "starting_structure": "a measured one from the Crystallography Open Database"}, "ground_state": {"method": "r²SCAN", "program": "our DFT code", "energy_above_hull_meV_per_atom": 0, "magnetic_order": "none"}, "notes_on_the_results": {"notes": ["Charges from +1 to −1 were calculated, in a supercell of 52 atoms whose images lie 11.1 Å apart. There, at one mean-value k-point, away from Γ, VASP relaxed 13 defect structures with PBEsol, and then, with r²SCAN, the best at each charge that the defect held. A relaxation stops, often at its first step in the second functional, once it is predicted to gain under 4 meV more in the first or 8 meV in the second, and that gain is counted. One that runs out of steps may have up to 50 meV left. The size correction (after Kumagai and Oba) uses a static permittivity of 8.0 to 9.2 by axis. Of two sites it is on the one that is lowest at a charge of +1, by 0.19 eV in PBEsol. Its other charges were started only there, and on another site its levels may differ.", "Aligned by the mean electrostatic potential, HSE06's valence-band top lies 0.44 eV below r²SCAN's, and its conduction-band bottom 0.30 eV above r²SCAN's, whose gap is 2.72 eV with the supercell's settings. Unless it is said below, a deep level stays put while those edges move, so its depth changes by that edge's shift.", "The level (+1/−1) takes more than one electron at once (negative U), and there the charge 0 lies 0.39 eV higher.", "At a charge of +1, it has 1 P at 1.59 Å, where S had 1 P at 2.01 Å and 1 Zn at 2.30 Å (of which 1 Zn is now 3.14 Å away), and lies 0.6 Å off the site, and one Zn atom has moved 0.7 Å away from the defect's site. At a charge of −1, it has 1 Zn at 1.85 Å, where S had 1 P at 2.01 Å and 1 Zn at 2.30 Å (of which 1 P is now 2.70 Å away), and lies 1.2 Å off the site.", "At a charge of 0 the defect can capture an electron from the conduction-band bottom, which frees 1.96 eV. The atoms then move, by 6.4 amu^½ Å in mass-weighted distance, and give 1.33 eV to phonons, so the emission peaks at 0.63 eV. Of that relaxation, 0.15 eV is the correction for the cell's size, mostly for the ions' polarisation beyond it. The motion and its forces are only those within the cell. By the forces that set off that motion, the phonons' mean energy is 36 meV, and so the Huang–Rhys factor is 37. That makes the band 0.52 eV wide at half its height in the cold, and 0.66 eV at 300 K. The two states' parabolas cross 0.07 eV up, which is the classical barrier to capture without light. Any error in HSE06's gap passes into these energies. This capture is at the level (0/−1), 1.50 eV above the valence-band top and 1.96 eV below the conduction-band bottom. That isn't among the levels above, since the state at a charge of 0 misses being stable by 0.39 eV where it comes nearest. In that state, with one unpaired electron and 40% of the atoms' spin on one P, it has 1 Zn at 1.91 Å and 1 P at 2.18 Å, where S had 1 P at 2.01 Å and 1 Zn at 2.30 Å, and lies 0.6 Å off the site. Stiff modes rule the phonons' mean energy, so the Huang–Rhys factor is a lower bound. By these energies so much of what the capture frees goes to phonons that it would hardly give light, so its peak and width are only for information. The electron is taken from its band's edge, though by this method it first traps itself in this crystal, by 0.42 eV, which would lower the zero-phonon line by as much. In our tests in GaN, this method's emission peaks were 0.15 to 0.9 eV too low.", "F₂ is taken as no richer than at 1000 K and 1 bar, and all else is at 0 K. With the Fermi level less than 0.26 eV above the valence-band top its energy is below zero, so it would form until it had pushed the Fermi level back.", "Only the nearest neighbours are listed, so longer bonds may be left out. HSE06 often makes so wide a gap too narrow, by a few tenths of an eV or, in the widest, by over 2 eV, so levels may lie further from one edge or both than is given, and one just inside the true gap may be missed. The edges' error also passes into the formation energies of charged states, and of those with a shallow or localised carrier."], "on_the_method": {"known_error": "Twenty donors' levels were 0.15 eV from measured ones on average, but the seven deeper than 0.1 eV were 0.4 off and the worst 1.4; formation energies were 0.5 eV off for Schottky and Frenkel pairs, nearly all in halides, and a like calculation of neutral oxygen vacancies was 0.8 eV off."}}, "run_times": {"this_property": ["Our DFT code, r²SCAN single point (26 atoms, 3×3×3 k-mesh): 17 s on 4 vCPUs (AMD EPYC).", "Our DFT code, HSE06 single point with band energies (26 atoms, 3×3×3 k-mesh, bands at 1 k-point): 2.6 min on 16 vCPUs (AMD EPYC).", "Our DFT code, r²SCAN single point with band energies (26 atoms, 32 k-points, bands at 4 k-points): 17 s on 4 vCPUs (AMD EPYC).", "Our DFT code, r²SCAN DFPT Γ-point phonons, permittivity and Born charges with their ground state (26 atoms, 36 k-points, further k-points of its own for the field's response): 1.7 min on 16 vCPUs (AMD EPYC).", "pydefect, finite-size charge corrections, 14 runs: 2 to 3 s each on 4 vCPUs, summing to 32 s.", "Its runs, timed or not, include those on the perfect crystal, and any on an element, but not those behind its hull of competing phases."]}}